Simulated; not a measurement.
{"formula": "BaLaNi2Sb2", "space_group": "P-3m1", "property": "orbital make-up of the electronic states", "method": {"name": "r²SCAN+rVV10, with Löwdin's projections of the states", "program": "our DFT code", "known_error": "In our tests on 61 crystals, our DFT code and VASP agreed within 0.05 eV on a centre and 1 point on a share nine times in ten, but another choice of orbitals often changes a share by 10 to 60% of itself, and typically moves a centre by 0.1 eV, or by 0.3 for an early metal's d and 0.7 for a metal's p."}, "notes": ["Our DFT code projects the states on free atoms' orbitals, made orthogonal by Löwdin's method, and our own script averages over energy, so counts and shares are approximate.", "A shell's centre is the mean energy of the middle 80% of its filled states, over all its element's atoms, and its marks are the means around their 10% and 90% points. Its count includes its share of the bonds, so a formally empty shell has one too.", "Energies are from the Fermi level, and states are counted down to −12 eV, or −17 for Ba 5p, La 5d, Sb 5s and Sb 5p. A shell may have gaps between its marks, so its centre is a mean and needn't be a level. Weight in a distant band can pull a mark far out, and the centre too.", "Densities of states are of both spins, and are converged to about 5%, except beside narrow peaks and in dips. Those at the Fermi level are averaged over about 0.1 eV, so beside a steep edge they take in its tail.", "The rest of the states lies in shells that aren't named, such as most elements' outer s, or in no orbital, as between the atoms. Most metals' empty p shells aren't projected on, so their neighbours' counts and shares take in part of that weight.", "The empty d shell of Ba is projected on for the shares, and not for the counts.", "The d shells of Ba and La are wide enough to take in part of the neighbours' states, so their weight in the filled states and at the Fermi level can be too high.", "The f shell of La is empty in the free atom, so its count is mixed in from other states, and its weight in the filled states and at the Fermi level depends much on the projection.", "These states are calculated without spin–orbit coupling, which would split Ba 5p and Sb 5p."], "values": {"filled_shells": {"Ba 5p": {"electrons_per_atom": 6.0, "centre_eV": -13.56, "lower_mark_eV": -13.8, "upper_mark_eV": -13.0}, "La 5d": {"electrons_per_atom": 2.1, "centre_eV": null, "lower_mark_eV": null, "upper_mark_eV": -0.5}, "La 4f": {"electrons_per_atom": 0.2, "centre_eV": -1.33, "lower_mark_eV": -3.8, "upper_mark_eV": -0.3}, "Ni 3d": {"electrons_per_atom": 9.0, "centre_eV": -1.22, "lower_mark_eV": -2.5, "upper_mark_eV": -0.4}, "Sb 5s": {"electrons_per_atom": 1.6, "centre_eV": -9.31, "lower_mark_eV": -9.8, "upper_mark_eV": -7.3}, "Sb 5p": {"electrons_per_atom": 4.1, "centre_eV": -2.63, "lower_mark_eV": -4.3, "upper_mark_eV": -0.5}}, "states_at_the_fermi_level_per_eV_per_atom": 0.38, "mean_states_per_eV_per_atom_in_ranges_from_the_fermi_level": {"−1.5 to 0 eV": 2.03, "−0.3 to 0 eV": 1.05, "0 to 0.3 eV": 0.34, "0 to 1.5 eV": 0.49}, "shares_at_the_fermi_level_percent": {"Ni 3d": 47, "Sb 5p": 26, "La 5d": 12, "Ba 5d": 6, "La 4f": 2, "Sb 5s": 1, "the rest": 6}, "states_at_the_fermi_level_per_eV_per_atom_of_its_element": {"Ba 5d": 0.13, "La 5d": 0.26, "La 4f": 0.047, "Ni 3d": 0.53, "Sb 5s": 0.009, "Sb 5p": 0.29}}, "structure": {"cell": {"a": 4.381, "c": 9.239}, "sites": [["Ba", "1a", 0, 0, 0], ["La", "1b", 0, 0, 0.5], ["Ni", "2d", "1/3", "2/3", 0.2808], ["Sb", "2d", "1/3", "2/3", 0.7348]], "relaxed_in": "r²SCAN+rVV10", "starting_structure": "a calculated one from the Alexandria database"}, "ground_state": {"method": "r²SCAN+rVV10", "program": "our DFT code", "energy_above_hull_meV_per_atom": 74, "magnetic_order": "none"}, "notes_on_the_results": {"notes": ["Part of La 5d lies far down, among the s bands, which pull its lower mark down to −7.3 eV, and can pull its centre too, which comes out at −2.35 eV, so neither is given as a value.", "Within 1.5 eV of the Fermi level the density of states, per eV and atom and averaged over about 0.1 eV, is highest (4.45) at −1.15 eV. It stays above half of that from −1.43 to −0.93 eV. Within 1.5 eV of the Fermi level it is lowest (0.34) at +0.10 eV."]}, "run_times": {"this_property": ["Our DFT code, r²SCAN+rVV10 single point with density of states, 2 runs (6 atoms, 324 k-points, 2,023-point k-mesh for the density of states): 15 s each on 16 vCPUs (AMD EPYC).", "Of these, the runs added for the analysis of the shells (methods run: r²SCAN+rVV10) used 4.0 vCPU-minutes.", "Of these, the runs added for the analysis of the Fermi level (methods run: r²SCAN+rVV10) used 4.0 vCPU-minutes.", "A calculation may also rest on runs that weren't added for it."]}}